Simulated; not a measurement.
{"formula": "KClO3", "space_group": "P2_1/m", "property": "relaxed structure and ground state", "method": {"name": "B3LYP", "program": "dft", "in_general": "The crystal is relaxed with density functional theory in a plane-wave PAW code, using B3LYP, a hybrid functional that was fitted to molecules, with a fifth of exact exchange, with spin. DFT starts from a learned potential's guess (PET-MAD or PET-OMat) where that lies near the starting structure, and from the starting structure too where the guess goes far. A few collinear magnetic orders are tried wherever a moment survives, and the relaxation keeps the starting symmetry unless such an order lowers it. All this is at 0 K, for perfectly ordered crystals, without zero-point energy, spin–orbit coupling, a Hubbard U or long-range dispersion forces. Here r²SCAN relaxes each crystal first and searches its magnetic orders. B3LYP then relaxes it again on a coarser k-mesh, and its energy is corrected to the usual mesh by the change that r²SCAN shows between the two. In HSE06, where we tested it, that leaves an error of about 2 meV per atom in an insulator, and up to 20 in a metal. Where both functionals give a crystal no moments and a gap of over 0.15 eV, and r²SCAN shows that the coarser mesh displaces its structure, that is corrected in the same way."}, "structure": {"cell": {"a": 4.684, "b": 5.754, "c": 7.402, "beta": 110.25}, "sites": [["K", "2e", 0.1369, 0.25, 0.2967], ["Cl", "2e", 0.4497, 0.25, 0.8171], ["O", "2e", 0.7885, 0.25, 0.8921], ["O", "4f", 0.3513, 0.0417, 0.69]], "relaxed_in": "B3LYP", "starting_structure": "a measured one from the Crystallography Open Database", "before_relaxation": {"space_group": "P2_1/m", "cell": {"a": 4.63, "b": 5.568, "c": 6.968, "beta": 108.37}, "sites": [["K", "2e", 0.1469, 0.25, 0.2914], ["Cl", "2e", 0.4465, 0.25, 0.8255], ["O", "2e", 0.7844, 0.25, 0.8835], ["O", "4f", 0.3399, 0.0361, 0.6943]]}}, "values": {"volume_Å3_per_atom": 18.72, "density_g_per_cm3": 2.17, "formation_energy_eV_per_atom": -0.666, "band_gap_eV": 7.54, "least_direct_gap_eV": 7.55, "magnetic_order": "none"}, "measured": ["Measured at an unlisted temperature: a = 4.630 Å, b = 5.568 Å, c = 6.968 Å and β = 108.37° (Acta Crystallographica B 37, 913, 1981; COD 2106873). The relaxed volume is 9.8% larger. In the measured cell, the relaxed fractional coordinates put every atom within 0.08 Å of its measured place."], "notes_on_the_results": {"notes": ["Relaxed KClO₃: space group P2_1/m, 10 atoms in the primitive cell, 18.72 Å³ per atom, 2.17 g/cm³", "Neighbours: K has 9 O at 2.87 to 3.27 Å. Cl has 3 O at 1.49 Å. O1 has 1 Cl at 1.49 Å and 3 K (1 at 2.87 and 2 at 3.27 Å). O2 has 1 Cl at 1.49 Å and 3 K (1 at 2.87, 1 at 2.90 and 1 at 2.98 Å). The shortest K–Cl distance is 3.62 Å.", "Formation energy: −0.666 eV per atom, from bcc K (space group Im-3m), Cl₂ molecules and O₂ molecules.", "Magnetism: no moments.", "r²SCAN had relaxed the crystal to 17.04 Å³ per atom.", "Band gap (B3LYP): 7.54 eV, indirect, from the zone-boundary point k = (0.5, 0, −0.5) to a point near k = (0.5, 0.37, −0.5). The least direct gap is 7.55 eV, at a point near k = (0.5, 0.31, −0.5). On this structure r²SCAN's gap is 6.02 eV, and its least direct gap is 6.04 eV. Here k is in the reciprocal axes of the conventional cell."]}, "run_times": {"this_calculation": ["r²SCAN single point, 4 runs (10 atoms): from 3 s (20 k-points) to 7 s (200 k-points) on 4 vCPUs (AMD EPYC), summing to 24 s.", "r²SCAN relaxation (10 atoms, 48 k-points, 7 steps): 11 s on 4 vCPUs (AMD EPYC).", "B3LYP relaxation, 2 runs (10 atoms): 10 s (20 k-points, 2 steps) and 34 s (24 k-points, 10 steps) on 16 vCPUs (AMD EPYC).", "r²SCAN single point with band energies (10 atoms, 54 k-points, bands at 121 k-points): 5 s on 16 vCPUs (AMD EPYC).", "r²SCAN single point with band energies, 2 runs (10 atoms, 54 k-points): 5 s (bands at 47 k-points) and 5 s (bands at 45 k-points) on 4 vCPUs (AMD EPYC).", "B3LYP single point with band energies (10 atoms, 30 k-points, bands at 4 k-points): 11 s on 16 vCPUs (AMD EPYC).", "Together these used 19 vCPU-minutes."]}}